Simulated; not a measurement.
{"formula": "Ce2CoGe", "space_group": "P2_1/m", "property": "plasma frequency and Fermi velocity", "method": {"name": "r²SCAN", "program": "The DFT code and BoltzTraP2 26.3.1", "known_error": "In our tests on 28 metals, its plasma frequencies missed the measured ones by 13% in the median and were mostly too high, most of all in the magnets Fe and FeSn, at 1.7 and 2.6 times the measured."}, "notes": ["BoltzTraP2 interpolated the bands from 2415 irreducible k-points. The sums over the Fermi surface are at 300 K, without spin–orbit coupling. The plasma frequency is Drude's, unscreened. All electrons are taken to have one mean free path λ, which isn't calculated. Correlations that make electrons heavier are left out.", "These are the figures of the magnetic order that is given, and can change much with that order.", "Where Ce's 4f states lie at the Fermi level, their correlation can make the real velocity and plasma frequency far lower.", "The remaining notes are on the crystal's structure and ground state.", "r²SCAN leaves the 4f electron of trivalent Ce at the Fermi level, which can make an insulator a metal. A partly filled 4f shell has several states in r²SCAN, and a calculation can end in one that is up to 0.1 eV per atom above the lowest. r²SCAN puts the magnetic metals Cr, Fe and Co too low in energy beside many of their compounds, so one that has been made can seem unstable, most of all where that element is among its competing phases.", "r²SCAN can give a metal moments that are too large, or that the real one lacks, and can choose the wrong order."], "caution": "The crystal's structure or ground state is in some doubt; see the notes after the results.", "values": {"plasma_frequency_eV": 1.76, "rms_fermi_velocity_1e5_m_per_s": 1.58, "resistivity_times_mean_free_path_1e-16_ohm_m2": 27.9, "lowest_plasma_frequency_eV": 1.6, "highest_plasma_frequency_eV": 1.88, "resistivity_times_mean_free_path_along_best_axis_1e-16_ohm_m2": 23.7, "resistivity_times_mean_free_path_along_worst_axis_1e-16_ohm_m2": 33.2, "spin_polarisation_of_current_percent": 24}, "structure": {"cell": {"a": 4.943, "b": 4.23, "c": 8.525, "beta": 95.45}, "sites": [["Ce", "2e", 0.1982, 0.25, 0.4612], ["Ce", "2e", 0.7402, 0.25, 0.8961], ["Co", "2e", 0.113, 0.25, 0.8111], ["Ge", "2e", 0.6801, 0.25, 0.2518]], "relaxed_in": "r²SCAN", "starting_structure": "a calculated one from the Alexandria database"}, "ground_state": {"method": "r²SCAN", "program": "dft", "energy_above_hull_meV_per_atom": 40, "magnetic_order": "ferromagnetic", "kind_of_order_is_decided_in_this_method": false}, "notes_on_the_results": {"notes": ["The plasma frequency is 1.88 eV along b, 1.78 at 2° from a and 1.60 at 2° from the normal to the ab plane, with a root mean square of 1.76.", "The resistivity times λ is 23.7 × 10⁻¹⁶ Ω m² along b, 28.3 at 3° from a and 33.2 at 3° from the normal to the ab plane, with a harmonic mean of 27.9.", "The mean plasma frequency is 1.38 eV for the majority spin and 1.09 eV for the minority spin, which add in squares. In these sums the two spins have 0.83 and 0.21 states per eV and atom, with root-mean-square velocities of 1.39 and 2.18 × 10⁵ m/s. With one relaxation time, the current's spin polarisation is 24%, in favour of the majority spin.", "The remaining notes are on the crystal's structure and ground state.", "The crystal lies 40 meV per atom above another structure of this formula, one from our own calculations in space group Pmmn.", "The magnetic order is undecided, since the lowest states are too close to rank with confidence."]}, "run_times": {"this_property": ["r²SCAN single point with band energies, 11 runs (8 atoms, 480 k-points, spin-polarised): from 26 s (bands at 320 k-points) to 89 s (bands at 604 k-points) on 16 vCPUs, summing to 9.6 min.", "BoltzTraP2, band interpolation and Boltzmann transport, 4 runs (8 atoms, 16 bands): from 5 s (116 irreducible k-points) to 33 s (2,415 irreducible k-points) on 4 vCPUs (AMD EPYC), summing to 53 s.", "Together these used 2.6 vCPU-hours."]}}